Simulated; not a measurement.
{"formula": "CuSbTe2", "space_group": "Pnma", "property": "electric field gradients and quadrupole couplings", "method": {"name": "r²SCAN+rVV10", "program": "dft", "known_error": "In our tests on 74 crystals, 83 quadrupole couplings of various elements lay typically 10% from the measured ones, and within 25% four times in five, though small ones can be far off."}, "notes": ["The gradients are for atoms at rest. Vzz is the tensor's principal value of largest size. A coupling is the size of eQVzz/h, for the isotope's tabulated quadrupole moment Q (Stone, IAEA, INDC(NDS)-0833, 2021). A site's number counts its element's sites in the structure's order.", "Spin–orbit coupling is left out, which can move the gradients at and beside Sb and Te. In our tests it moved some heavy elements' by next to nothing, and Bi's in Bi₂Se₃ by over half.", "The remaining notes are on the crystal's structure and ground state.", "r²SCAN+rVV10 puts Cu's and Ag's filled d levels too high, so such a compound's gap is typically 0.6 to 1.1 eV too narrow, and can close."], "caution": "The crystal's structure or ground state is in some doubt; see the notes after the results.", "values": {"sites": {"Cu": {"Vzz_1e21_V_per_m2": -0.35, "asymmetry": 0.65, "Vzz_axis": "along c", "isotope": "63Cu", "quadrupole_coupling_size_MHz": 1.85, "highest_NQR_line_MHz": 0.99}, "Sb": {"Vzz_1e21_V_per_m2": -16.2, "asymmetry": 0.15, "isotope": "121Sb", "quadrupole_coupling_size_MHz": 212, "highest_NQR_line_MHz": 63.4}, "Te1": {"Vzz_1e21_V_per_m2": -31.3, "asymmetry": 0.28}, "Te2": {"Vzz_1e21_V_per_m2": 42.0, "asymmetry": 0.03}}}, "structure": {"cell": {"a": 6.811, "b": 4.259, "c": 15.766}, "sites": [["Cu", "4c", 0.2373, 0.25, 0.1723], ["Sb", "4c", 0.2788, 0.25, 0.9442], ["Te", "4c", 0.1106, 0.25, 0.3253], ["Te", "4c", 0.3765, 0.25, 0.5979]], "relaxed_in": "r²SCAN+rVV10", "starting_structure": "a calculated one from the Alexandria database"}, "ground_state": {"method": "r²SCAN+rVV10", "program": "dft", "energy_above_hull_meV_per_atom": 22, "magnetic_order": "none"}, "notes_on_the_results": {"notes": ["By Löwdin's projections, Cu's d orbitals hold 9.81 electrons, and dxy + dx²−y² − (dxz + dyz)/2 − dz² is −0.02, with z along the axis of Vzz. These counts move charge from anions to cations, so they compare only between sites with like neighbours, and to about 0.03 electron. A positive imbalance makes Vzz more positive, but uneven p orbitals, which aren't counted, often outweigh it.", "The remaining notes are on the crystal's structure and ground state.", "Learned potentials relaxed some other structures of this formula and put them higher, and DFT didn't calculate them, so one may still be lower."]}, "run_times": {"this_property": ["r²SCAN+rVV10 single point with electric field gradients (16 atoms, 84 k-points): 15 s on 16 vCPUs (AMD EPYC).", "r²SCAN+rVV10 single point (16 atoms, 84 k-points): 22 s on 16 vCPUs (AMD EPYC).", "Together these used 9.9 vCPU-minutes."]}}